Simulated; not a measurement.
{"formula": "Hf2AuP", "space_group": "R-3m", "property": "relaxed structure and formation energy", "method": {"name": "r²SCAN", "program": "our DFT code", "known_error": "On compounds other than oxides and halides in our tests, it missed measured formation enthalpies by 0.06 eV per atom and volumes by 1.6% on average. Its competing phases and elements may have used any of our builds. Put on one zero, their energies agreed within 0.13 meV per atom in nine of ten, but about one magnetic run in fifty ended in another state."}, "notes": ["A learned potential took the relaxation's first steps, and DFT finished it. No distortion of lower symmetry was looked for, except any that an order of spins or orbitals brings, so the crystal may be unstable against one.", "The values with spin–orbit coupling rest on a further run, with no atom moved. All the others leave it out. In our tests on six compounds, our DFT code and VASP differed by 0.01 eV per atom on average in the coupling's effect on the formation energy.", "The hull is built from a list of measured and predicted phases of these elements, in the same method. Most of those were relaxed by a learned potential and then loosely by DFT, which in a few left the potential's cell as it was.", "In our tests the cohesive energies of 22 transition metals missed by 0.4 eV per atom on average, and a compound carries its elements' errors in proportion.", "The states at the Fermi level are averaged over about 0.1 eV.", "The formation energy is relative to hcp Hf, fcc Au and black P (measured enthalpies usually start from red P or else from white P, which lies higher).", "Our list of phases has no other structure of this formula, so none was compared."], "structure": {"cell": {"a": 3.578, "c": 20.922}, "sites": [["Hf", "6c", 0, 0, 0.2381], ["Au", "3a", 0, 0, 0], ["P", "3b", 0, 0, 0.5]], "relaxed_in": "r²SCAN", "before_relaxation": {"source": "a calculated one from the Alexandria database", "space_group": "R-3m", "cell": {"a": 3.578, "c": 21.149}, "sites": [["Hf", "6c", 0, 0, 0.2374], ["Au", "3a", 0, 0, 0], ["P", "3b", 0, 0, 0.5]]}}, "values": {"formation_energy_eV_per_atom": -0.911, "energy_above_hull_meV_per_atom": 106, "cohesive_energy_eV_per_atom": 5.79, "band_gap_eV": 0.0, "states_at_fermi_level_per_eV_per_atom": 0.36, "unenhanced_sommerfeld_coefficient_mJ_per_K2_per_mol_of_atoms": 0.86, "density_g_per_cm3": 12.56, "volume_Å3_per_atom": 19.33, "magnetic_order": "none", "formation_energy_with_spin_orbit_eV_per_atom": -0.921, "band_gap_with_spin_orbit_eV": 0.0, "states_at_fermi_level_with_spin_orbit_per_eV_per_atom": 0.4, "dimensions_of_bonding": 3, "is_polar": false, "nearest_neighbours_Å": {"Hf–P": 2.55, "Hf–Au": 2.87}, "neighbours": {"Hf": "3 P at 2.55 Å, 3 Au at 2.87 Å and 9 Hf (6 at 3.58 and 3 at 3.63 Å)", "Au": "6 Hf at 2.87 Å and 6 Au at 3.58 Å", "P": "6 Hf at 2.55 Å [PHf₆ octahedron]"}, "lowest_mixture_of_other_formulas": [{"formula": "Hf3Au4", "space_group": "I4/mmm", "share_of_atoms": 0.438, "formation_energy_eV_per_atom": -0.602, "structure_is_from": "OQMD"}, {"formula": "Hf3P2", "space_group": "Pnma", "share_of_atoms": 0.312, "formation_energy_eV_per_atom": -1.26, "structure_is_from": "the Materials Project"}, {"formula": "HfP", "space_group": "P6_3/mmc", "share_of_atoms": 0.25, "formation_energy_eV_per_atom": -1.437, "structure_is_from": "the Materials Project"}], "energy_above_that_mixture_meV_per_atom": 106}, "notes_on_the_results": {"notes": ["Through its 3 P, Hf shares edges with 3 Hf, and corners with 9 Hf (Hf–P–Hf 89 to 180°). That count leaves out Au.", "No lower state came from starting with parallel spins."]}, "run_times": {"relaxation_and_ground_state": ["The learned potential PET-MAD, first guess at the structure, which DFT may not use (4 atoms): 13 s on 4 vCPUs (AMD EPYC).", "Our DFT code, r²SCAN single point, 4 runs (4 atoms): from 5 s to 9 s (both of those: 400 k-points, spin-polarised, light settings) on 4 vCPUs, summing to 29 s.", "Our DFT code, r²SCAN relaxation (4 atoms, 500 k-points, 5 steps): 14 s on 4 vCPUs (Intel Xeon).", "Our DFT code, r²SCAN relaxation (4 atoms, 3,200 k-points, 5 steps): 19 s on 16 vCPUs (Intel Xeon).", "Our DFT code, r²SCAN single point with band energies (4 atoms, 722 k-points, bands at 300 k-points): 17 s on 4 vCPUs (Intel Xeon).", "Our DFT code, r²SCAN single point with density of states (4 atoms, 2,048 k-points): 10 s on 4 vCPUs (AMD EPYC).", "Our DFT code, r²SCAN+SOC single point with density of states (4 atoms, 2,048 k-points): 30 s on 16 vCPUs (Intel Xeon).", "Together these used 19 vCPU-minutes."]}}